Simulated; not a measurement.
{"formula": "Sc4AuSnC2", "space_group": "P-6m2", "property": "magnetic ground state among collinear orders", "method": {"name": "r²SCAN", "program": "dft", "known_error": "On metals with no moment on V to Ni or in an f shell in our tests, it told rightly whether a magnet has a net moment or is an antiferromagnet in 4 of 7, gave moments to 7 of 18 that have no magnetic order, and made weak magnets' moments several times too large. Its competing phases and elements may have used any of our builds. Put on one zero, their energies agreed within 0.13 meV per atom in nine of ten, but about one magnetic run in fifty ended in another state."}, "notes": ["The moments are spins alone, and a site's is that within a sphere whose radius is about 0.4 of its atom's shortest bond.", "A label such as Sc2 counts that element's sites, in the structure's order.", "The values with spin–orbit coupling rest on a further run, with no atom moved and the spins started along c. All the others leave it out.", "The polarisation is averaged over about 0.1 eV."], "caution": "Some of these results are doubtful; see the notes after them.", "values": {"magnetic_order": "ferromagnetic", "kind_of_order_is_decided_in_this_method": false, "net_moment_μB_per_formula_unit": 0.7, "magnetisation_T": 0.058, "site_moments_μB": {"Sc2": 0.1, "Au": 0.03}, "spin_polarisation_at_fermi_level_percent": 10, "with_spin_orbit": {"net_spin_moment_μB_per_formula_unit": 0.64}, "without_it_on_the_same_k_points": {"net_spin_moment_μB_per_formula_unit": 0.7}, "list_of_orders": [{"order": "parallel spins", "energy_meV_per_magnetic_atom": 0}, {"order": "no moments", "energy_meV_per_magnetic_atom": 21}]}, "structure": {"cell": {"a": 3.386, "c": 14.103}, "sites": [["Sc", "2g", 0, 0, 0.3239], ["Sc", "2h", "1/3", "2/3", 0.1526], ["Au", "1a", 0, 0, 0], ["Sn", "1d", "1/3", "2/3", 0.5], ["C", "2i", "2/3", "1/3", 0.2387]], "relaxed_in": "r²SCAN", "starting_structure": "a calculated one from the Open Quantum Materials Database"}, "ground_state": {"method": "r²SCAN", "program": "dft", "energy_above_hull_meV_per_atom": 58}, "notes_on_the_results": {"notes": ["By their coarse meshes of k-points, the list's energies can be several meV off.", "The magnetic order is undecided, since a rougher run with opposed spins, which are slight within the atomic spheres, ended near or below parallel spins and wasn't followed up. The values are for the lowest of the other states. DFT often gives a metal weak moments that the real one lacks, so this one's may not be real.", "No state is clearly lower than this one, of those found from six collinear starts. The list's distances and energies, per magnetic atom, are from rougher runs with fewer k-points, on the structure relaxed from parallel spins. With the two compared states relaxed and with the full k-points, the best other state lies 16.9 meV per magnetic atom higher. Most of the moment lies outside the spheres of the atoms that count as magnetic, so these energies aren't couplings between those atoms' spins. One rougher run, whose opposed spins are slight within the atomic spheres, ended 0.7 meV per magnetic atom above parallel spins, and isn't counted among the other states. So parallel spins may lead by less or not at all. The atoms that count as magnetic here are half of the Sc."]}}